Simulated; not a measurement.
{"formula": "MgZrPd2Sb2", "space_group": "I-42d", "property": "elastic stiffness", "method": {"name": "r²SCAN, from the stresses under strains of about 1% with the atoms relaxed, at 0 K", "program": "dft", "known_error": "In our tests of r²SCAN on semiconductors and insulators without moments, the bulk modulus was typically 6% from the measured one (167 crystals), and the shear modulus 4%, mostly too high (57)."}, "notes": ["The constants are the independent ones, in Voigt's notation, with x along a and y in the plane of a and b.", "The first three moduli are a polycrystal's, as Hill's means of Reuss's and Voigt's bounds, and they give the sound speeds and the Debye temperature. The hydrostatic bulk modulus is a single crystal's, in the limit of zero pressure. The minimum conductivity is Cahill's estimate of what vibrations alone would carry in the same solid fully disordered, at high temperature, and isn't the crystal's.", "An elastically stable crystal can still have unstable vibrations.", "The values leave out spin–orbit coupling."], "caution": "The crystal's structure or ground state is in some doubt; see the notes after the results.", "values": {"bulk_modulus_GPa": 108, "shear_modulus_GPa": 48.0, "young_modulus_GPa": 125, "poisson_ratio": 0.31, "elastically_stable": true, "elastic_constants_GPa": {"C11": 159, "C12": 84.8, "C13": 82.0, "C33": 157, "C44": 58.2, "C66": 53.6}, "density_g_per_cm3": 7.46, "hydrostatic_bulk_modulus_GPa": 108, "bulk_modulus_bounds_GPa": [108, 108], "shear_modulus_bounds_GPa": [47.0, 49.0], "universal_anisotropy_index": 0.21, "bulk_over_shear_modulus": 2.25, "young_moduli_along_x_y_z_GPa": [100, 100, 101], "linear_compressibilities_along_x_y_z_per_TPa": [3.03, 3.03, 3.21], "longitudinal_sound_speed_km_per_s": 4.8, "transverse_sound_speed_km_per_s": 2.54, "mean_sound_speed_km_per_s": 2.84, "debye_temperature_K": 305, "minimum_lattice_thermal_conductivity_W_per_m_K": 0.72}, "structure": {"cell": {"a": 6.329, "c": 12.722}, "sites": [["Mg", "4a", 0, 0, 0], ["Zr", "4b", 0, 0, 0.5], ["Pd", "8d", 0.2576, 0.25, 0.125], ["Sb", "8c", 0, 0, 0.2469]], "relaxed_in": "r²SCAN", "starting_structure": "a calculated one from the Open Quantum Materials Database"}, "ground_state": {"method": "r²SCAN", "program": "dft", "energy_above_hull_meV_per_atom": 0, "magnetic_order": "none"}, "notes_on_the_results": {"notes": ["The remaining notes are on the crystal's structure and ground state.", "Without spin–orbit coupling, a narrow gap in r²SCAN of a compound of Sb, Te, Hg or Tl can be too wide as well as too narrow."]}, "run_times": {"this_property": ["r²SCAN relaxation in a fixed cell for the elastic constants, 4 runs (12 atoms, 11×11×11 k-mesh, 5 steps): 3.9 to 8.1 min each on 16 vCPUs (AMD EPYC), summing to 22 min."]}}